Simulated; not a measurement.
{"formula": "BaPd2SnS4", "space_group": "I-42m", "property": "band gap", "method": {"name": "HSE06, without phonons or spin–orbit coupling, but for the values that name the coupling", "program": "dft", "known_error": "In our tests HSE06 closed several narrow gaps, of up to 0.3 eV, and an optical one of 0.75 eV. A zero can also be false where the real crystal has a lower symmetry."}, "notes": ["The calculation keeps the crystal's symmetry, so it could miss a gap that needs orbitals or charges to order, or atoms to pair."], "structure": {"cell": {"a": 6.691, "c": 8.183}, "sites": [["Ba", "2a", 0, 0, 0], ["Pd", "4d", 0, 0.5, 0.25], ["Sn", "2b", 0, 0, 0.5], ["S", "8i", 0.2032, 0.2032, 0.311]], "relaxed_in": "r²SCAN", "starting_structure": "a calculated one from the Alexandria database"}, "values": {"band_gap_eV": 0.0, "band_gap_with_spin_orbit_eV": 0.0}, "ground_state": {"method": "r²SCAN", "program": "dft", "energy_above_hull_meV_per_atom": 111, "band_gap_eV": 0.0, "band_gap_with_spin_orbit_eV": 0.0, "magnetic_order": "none"}, "notes_on_the_results": {"notes": ["The valence and conduction bands overlap, by at least 0.45 eV.", "When HSE06 is made self-consistent with spin–orbit coupling, any gap is still under 0.05 eV."]}, "run_times": {"this_property": ["HSE06 single point with band energies (8 atoms, 5×5×5 k-mesh, bands at 9 k-points): 32 s on 16 vCPUs (AMD EPYC).", "HSE06 single point (8 atoms, 5×5×5 k-mesh): 15 s on 16 vCPUs (AMD EPYC).", "HSE06+SOC single point with band energies (8 atoms, 5×5×5 k-mesh, bands at 2 k-points): 5.1 min on 16 vCPUs (AMD EPYC).", "Together these used 94 vCPU-minutes."]}}